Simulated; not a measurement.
{"formula": "Y2FeRh4B4", "space_group": "Fmmm", "property": "electric field gradients and quadrupole couplings", "method": {"name": "r²SCAN", "program": "dft", "known_error": "In our tests on 74 crystals, 83 quadrupole couplings of various elements lay typically 10% from the measured ones, and within 25% four times in five, though small ones can be far off."}, "notes": ["The gradients are for atoms at rest. Vzz is the tensor's principal value of largest size. A coupling is the size of eQVzz/h, for the isotope's tabulated quadrupole moment Q (Stone, IAEA, INDC(NDS)-0833, 2021). A site's number counts its element's sites in the structure's order.", "The remaining notes are on the crystal's structure and ground state.", "r²SCAN puts the magnetic metals Cr, Fe and Co too low in energy beside many of their compounds, so one that has been made can seem unstable, most of all where that element is among its competing phases."], "caution": "Some of these results are doubtful; see the notes after them.", "values": {"sites": {"Y": {"Vzz_1e21_V_per_m2": 8.39, "asymmetry": 0.99}, "Fe": {"Vzz_1e21_V_per_m2": -2.75, "asymmetry": 0.77}, "Rh1": {"Vzz_1e21_V_per_m2": -4.14, "asymmetry": 0.36}, "Rh2": {"Vzz_1e21_V_per_m2": 8.74, "asymmetry": 0.74}, "B": {"Vzz_1e21_V_per_m2": 0.83, "asymmetry": 0.95, "Vzz_axis": "at 87° to its shortest bond (to Fe)", "isotope": "11B", "quadrupole_coupling_size_MHz": 0.817, "highest_NQR_line_MHz": 0.466}}}, "structure": {"cell": {"a": 5.388, "b": 9.376, "c": 11.258}, "sites": [["Y", "8i", 0, 0, 0.3607], ["Fe", "4a", 0, 0, 0], ["Rh", "8e", 0.25, 0.25, 0], ["Rh", "8f", 0.25, 0.25, 0.25], ["B", "16m", 0, 0.1476, 0.1295]], "relaxed_in": "r²SCAN", "starting_structure": "a calculated one from the Open Quantum Materials Database"}, "ground_state": {"method": "r²SCAN", "program": "dft", "energy_above_hull_meV_per_atom": 37, "magnetic_order": "none"}, "notes_on_the_results": {"notes": ["By Löwdin's projections, B's p orbital along the axis of Vzz holds 0.79 electrons, and the two across it 0.89 each on average. These counts move charge from anions to cations, so they compare only between sites with like neighbours, and to about 0.03 electron. In our tests an imbalance of under 0.2 electron followed the gradient poorly.", "At Y, Fe, Rh1 and Rh2, a coarser mesh of k-points may change the gradient by up to a quarter, or by 0.04 × 10²¹ V/m² where it is small.", "Where the asymmetry is near 1, Vzz's sign and axis say little."]}, "run_times": {"this_property": ["r²SCAN single point with electric field gradients, 2 runs (11 atoms): 9 s (9×9×9 k-mesh) and 10 s (1,372 k-points) on 16 vCPUs (AMD EPYC).", "r²SCAN single point (11 atoms, 9×9×9 k-mesh): 7 s on 16 vCPUs (AMD EPYC).", "Together these used 6.9 vCPU-minutes."]}}